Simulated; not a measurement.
{"formula": "TlOH", "space_group": "P2_1", "property": "effective masses", "method": {"name": "r²SCAN+rVV10 without spin–orbit coupling or phonons, as the bare bands' conductivity masses, averaged over each edge's carriers at 300 K", "program": "The DFT code and BoltzTraP2 26.3.1", "known_error": "Without spin–orbit coupling, masses in compounds of Tl, Pb, Bi, Po or At can be far off, and in our tests on two lead chalcogenides were about four times the measured ones or more."}, "notes": ["The layers lie in the ab plane.", "A carrier's mass is the harmonic mean over directions.", "The distance to the next band is the least at one k-point, among the states within 0.1 eV of the edge.", "Spin–orbit coupling on its heavy atoms can change the masses markedly.", "Coordinates of k are in the reciprocal axes of the conventional cell.", "The remaining notes are on the crystal's structure and ground state.", "The gap in r²SCAN+rVV10 is typically 20 to 30% too narrow, by our tests.", "With spin–orbit coupling a gap in r²SCAN+rVV10 is usually too narrow, so it needn't be nearer the real one than the gap without."], "caution": "The crystal's structure or ground state is in some doubt; see the notes after the results.", "structure": {"cell": {"a": 3.596, "b": 5.452, "c": 4.885, "beta": 90.96}, "sites": [["Tl", "2a", 0.2425, 0, 0.311], ["O", "2a", 0.2612, 0.6505, 1.0006], ["H", "2a", 0.2772, 0.5155, 0.1289]], "relaxed_in": "r²SCAN+rVV10", "starting_structure": "a calculated one from the Alexandria database"}, "values": {"electron_mass_mₑ": 0.4, "electron_masses_by_direction_mₑ": {"along a": 0.29, "along b": 0.36, "normal to the ab plane": 0.86}, "electron_mass_within_layers_mₑ": 0.32, "electron_density_of_states_mass_mₑ": 0.92, "effective_density_of_conduction_states_at_300_K_per_cm3": 2.2e+19, "conduction_bottom_at": "zone-boundary point k = (0.5, 0.5, 0)", "distance_to_the_next_conduction_band_eV": 0.0, "hole_mass_mₑ": 0.57, "hole_masses_by_direction_mₑ": {"along b": 0.41, "at 5° from a": 0.65, "at 5° from the normal to the ab plane": 0.77}, "hole_mass_within_layers_mₑ": 0.5, "hole_density_of_states_mass_mₑ": 0.93, "effective_density_of_valence_states_at_300_K_per_cm3": 2.2e+19, "valence_top_at": "near k = (0.28, 0, 0.02)", "distance_to_the_next_valence_band_eV": 1.84}, "ground_state": {"method": "r²SCAN+rVV10", "program": "dft", "energy_above_hull_meV_per_atom": 0, "magnetic_order": "none"}, "notes_on_the_results": {"notes": ["Two bands meet at the conduction bottom, to within 5 meV.", "The remaining notes are on the crystal's structure and ground state.", "The crystal's relaxation moved far from the starting structure."]}, "run_times": {"this_property": ["r²SCAN+rVV10 single point with band energies, 2 runs (6 atoms, 112 k-points): 9 s (bands at 2 k-points) and 13 s (bands at 161 k-points) on 4 vCPUs (Intel Xeon).", "r²SCAN+rVV10 single point with band energies, 4 runs (6 atoms, 112 k-points): from 6 s (bands at 263 k-points) to 15 s (bands at 279 k-points) on 16 vCPUs (Intel Xeon), summing to 34 s.", "BoltzTraP2, band interpolation and Boltzmann transport (6 atoms, 3 bands, 663 irreducible k-points): 8 s on 4 vCPUs (Intel Xeon).", "Together these used 11 vCPU-minutes."]}}